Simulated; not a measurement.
{"formula": "TaMoS4", "space_group": "Cmm2", "property": "band gap and magnetic moments under pressure", "method": {"name": "r²SCAN+rVV10, from cells of slightly less and more volume with the shape and atoms relaxed, at 0 K", "program": "dft", "known_error": "In our tests of r²SCAN on nine mostly stiff crystals without moments, the gap's dE/d ln V was on average 1.0 eV from the measured one and its dE/dP 7 meV per GPa, though a soft crystal's error per GPa can be many times that, and those tests say nothing of a magnet's slopes."}, "notes": ["Its molecules, chains or layers are only weakly bound to one another, so the modulus, and any slope per GPa, is rough.", "The remaining notes are on the crystal's structure and ground state.", "r²SCAN+rVV10 can choose the wrong magnetic order, or give one to a crystal that really has none."], "caution": "Some of these results are doubtful; see the notes after them.", "structure": {"cell": {"a": 3.268, "b": 12.354, "c": 5.647}, "sites": [["Ta", "2a", 0, 0, 0], ["Mo", "2b", 0, 0.5, 0.4913], ["S", "4e", 0, 0.1235, 0.6582], ["S", "4e", 0, 0.3737, 0.1638]], "relaxed_in": "r²SCAN+rVV10", "starting_structure": "a calculated one from the Open Quantum Materials Database"}, "values": {"gap_slope_with_pressure_meV_per_GPa": -42.9, "gap_slope_with_log_volume_eV": 1.62, "least_direct_gap_slope_with_log_volume_eV": 1.0, "log_moment_slope_with_log_volume": 2.55, "hydrostatic_bulk_modulus_GPa": 37.7}, "ground_state": {"method": "r²SCAN+rVV10", "program": "dft", "energy_above_hull_meV_per_atom": 14, "band_gap_eV": 0.08, "band_gap_with_spin_orbit_eV": 0.0, "magnetic_order": "antiferromagnetic"}, "notes_on_the_results": {"notes": ["With 1% less and more volume (steps of 0.01 in ln V), and the shape and atoms relaxed, in the same magnetic order, the pressure changes by +0.40 and −0.36 GPa, which is a bulk modulus of 37.7 GPa. Each 1% of volume changes a by 0.10%, b by 0.77% and c by 0.13%.", "The r²SCAN+rVV10 gap changes by −17 meV when squeezed and by +16 meV when stretched, so dE/d ln V is 1.62 eV and dE/dP is −42.9 meV per GPa.", "The least direct gap changes by −10 meV when squeezed and by +10 meV when stretched, so its dE/d ln V is 1.00 eV and its dE/dP is −26.6 meV per GPa.", "The integral of the spin density's size, which is 0.10 μB per atom, changes by −2.66% when squeezed and by +2.45% when stretched, so d ln m/d ln V is 2.55.", "In this method a strain lowers the structure's energy, so it is mechanically unstable, and these results are for it with its symmetry kept.", "Spin–orbit coupling closes the gap in r²SCAN+rVV10, so these values, which leave it out, may be far off.", "The remaining notes are on the crystal's structure and ground state.", "Another structure of this formula, one from the Materials Project in space group Pm, lies 6 meV per atom below the crystal.", "In r²SCAN+rVV10, a gap as narrow as this crystal's is often half the real one, or less."]}, "run_times": {"this_property": ["r²SCAN+rVV10 relaxation in a fixed cell, 7 runs (12 atoms, 192 k-points, spin-polarised): from 21 s (1 step) to 85 s (4 steps) on 16 vCPUs (Intel Xeon), summing to 6.4 min.", "r²SCAN+rVV10 single point with band energies, 3 runs (12 atoms, 192 k-points, spin-polarised): from 33 s to 63 s (both of those: bands at 309 k-points) on 16 vCPUs (Intel Xeon), summing to 2.5 min.", "Together these used 2.4 vCPU-hours."]}}